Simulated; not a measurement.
{"formula": "LaPd3Ga4", "space_group": "P4/mmm", "property": "electric field gradients and quadrupole couplings", "method": {"name": "r²SCAN", "program": "our DFT code", "known_error": "In our tests on 74 crystals, 83 quadrupole couplings of various elements lay typically 10% from the measured ones, and within 25% four times in five, though small ones can be far off."}, "notes": ["The gradients are for atoms at rest. Vzz is the tensor's principal value of largest size. A coupling is the size of eQVzz/h, for the isotope's tabulated quadrupole moment Q (Stone, IAEA, INDC(NDS)-0833, 2021). A site's number counts its element's sites in the structure's order."], "caution": "Some of these results are doubtful; see the notes after them.", "structure": {"cell": {"a": 4.315, "c": 8.114}, "sites": [["La", "1a", 0, 0, 0], ["Pd", "1b", 0, 0, 0.5], ["Pd", "2h", 0.5, 0.5, 0.1653], ["Ga", "4i", 0, 0.5, 0.328]], "relaxed_in": "r²SCAN", "starting_structure": "a calculated one from the Alexandria database"}, "values": {"sites": {"La": {"Vzz_1e21_V_per_m2": 7.5, "asymmetry": 0.0, "isotope": "139La", "quadrupole_coupling_size_MHz": 37.4, "highest_NQR_line_MHz": 8.01}, "Pd1": {"Vzz_1e21_V_per_m2": 1.8, "asymmetry": 0.0, "isotope": "105Pd", "quadrupole_coupling_size_MHz": 28.7, "highest_NQR_line_MHz": 8.62}, "Pd2": {"Vzz_1e21_V_per_m2": -0.17, "asymmetry": 0.0, "isotope": "105Pd", "quadrupole_coupling_size_MHz": 2.66, "highest_NQR_line_MHz": 0.798}, "Ga": {"Vzz_1e21_V_per_m2": -3.22, "asymmetry": 0.7, "Vzz_axis": "along c (towards a neighbouring Ga)", "isotope": "69Ga", "quadrupole_coupling_size_MHz": 13.3, "highest_NQR_line_MHz": 7.19}}}, "ground_state": {"method": "r²SCAN", "program": "our DFT code", "energy_above_hull_meV_per_atom": 101, "magnetic_order": "none"}, "notes_on_the_results": {"notes": ["By Löwdin's projections, Ga's p orbital along the axis of Vzz holds 0.77 electrons, and the two across it 0.67 each on average. These counts move charge from anions to cations, so they compare only between sites with like neighbours, and to about 0.03 electron. In our tests an imbalance of under 0.2 electron followed the gradient poorly.", "The gradient at Pd1 and Pd2 is what is left of large parts that cancel. In our repeats of gradients over 0.3 × 10²¹ V/m² that passed our other checks, our DFT code's and VASP's sizes differed by over a quarter at 3 of 36 sites of Pd and 12 of 55 of Pt.", "At La, Pd1 and Pd2, a coarser mesh of k-points may change the gradient by up to a quarter, or by 0.04 × 10²¹ V/m² where it is small."]}, "run_times": {"this_property": ["Our DFT code, r²SCAN single point with electric field gradients (8 atoms, 2,560 k-points): 29 s on 16 vCPUs (Intel Xeon).", "Our DFT code, r²SCAN single point with electric field gradients (8 atoms, 1,210 k-points): 46 s on 4 vCPUs (Intel Xeon).", "Our DFT code, r²SCAN single point (8 atoms, 576 k-points): 45 s on 4 vCPUs (Intel Xeon).", "Together these used 14 vCPU-minutes."]}}